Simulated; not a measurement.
{"formula": "Sr2GaSbO6", "space_group": "I4/m", "property": "lattice thermal conductivity", "of": {"temperature_K": 300}, "method": {"name": "the phonons' Boltzmann equation by relaxation times, with three-phonon and isotope scattering, and wave-like tunnelling between branches, on forces from r²SCAN", "program": "The DFT code and phono3py 4.13, with our own scripts for the force constants", "known_error": "In our tests near 300 K, some in PBEsol, crystals that were too anharmonic for this method or had imaginary modes came out at 0.3 to 4 times the measured value."}, "notes": ["The crystal is taken as perfectly ordered, and any mixing of its elements on one kind of site, as in a solid solution, would usually lower the conductivity, and greatly if their masses differ widely.", "An element's sites are numbered in the order in which the structure lists them.", "Wavevectors q are in the reciprocal axes of the conventional cell.", "The values leave out spin–orbit coupling.", "The remaining notes are on the crystal's structure and ground state.", "The gap in r²SCAN is typically 20 to 30% too narrow, by our tests."], "caution": "Some of these results are doubtful; see the notes after them.", "values": {"conductivity_W_per_m_K": null}, "structure": {"cell": {"a": 5.535, "c": 7.961}, "sites": [["Sr", "4d", 0, 0.5, 0.25], ["Ga", "2a", 0, 0, 0], ["Sb", "2b", 0, 0, 0.5], ["O", "4e", 0, 0, 0.2513], ["O", "8h", 0.2151, 0.2847, 0]], "relaxed_in": "r²SCAN", "starting_structure": "a calculated one from the Materials Project"}, "ground_state": {"method": "r²SCAN", "program": "dft", "energy_above_hull_meV_per_atom": 0, "magnetic_order": "none"}, "notes_on_the_results": {"notes": ["The conductivity isn't settled, since the fitted force constants give imaginary phonons, among them one of 21i cm⁻¹ at q = (1/9, 1/9, 0) (in the Brillouin zone of I4/m), with 75% of its kinetic energy on O (39% on O1 and 35% on O2) and 17% on Sr, so the crystal may be unstable at 0 K in this method, though the error from the fit or the k-points can be as large in a soft mode.", "With the imaginary modes simply left out, phono3py gives 2.6 W/(m K) at 300 K, as a mean over directions, with principal values from 2.3 to 3.0. That is by relaxation times and tunnelling, and without four-phonon scattering. It may be far off, and counts as no value. In our test in DFT, five real crystals with modes of up to 110i cm⁻¹ came out at 0.3 to 1.9 times their measured conductivities.", "A separate calculation of its harmonic spectrum, by frozen waves, found no imaginary mode at its own wavevectors."]}, "run_times": {"this_property": ["Drawing of randomly displaced supercells: 2 s on 4 vCPUs (Intel Xeon).", "r²SCAN single point, 118 runs: from 10 s (30 atoms, 12 k-points) to 27 s (50 atoms, 2×2×2 k-mesh) on 4 vCPUs (AMD EPYC), summing to 35 min.", "r²SCAN single point, 14 runs (50 atoms): from 9 s (12 k-points) to 11 s (9 k-points) on 16 vCPUs (AMD EPYC), summing to 2.3 min.", "r²SCAN DFPT permittivity and Born charges with their ground state (10 atoms, 5×5×5 k-mesh, further k-points of its own for the field's response): 16 s on 4 vCPUs (AMD EPYC 9R45).", "phono3py, harmonic phonons, after a fit of force constants to given forces (10 atoms, 810 q-points): 37 s on 16 vCPUs (Intel Xeon).", "phono3py, phonon Boltzmann transport by relaxation times with three-phonon scattering, after a fit of force constants to given forces (10 atoms, 810 q-points): 4.3 min on 16 vCPUs (AMD EPYC).", "Together these used 4.3 vCPU-hours."]}}